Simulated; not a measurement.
{"formula": "CuPd2F6", "space_group": "P4_2/mnm", "property": "orbital make-up of the electronic states", "method": {"name": "r²SCAN+U (U = 3 eV on Cu), with Löwdin's projections of the states", "program": "our DFT code", "known_error": "In our tests on eleven compounds of Cr to Ni, VASP's U, which acts on other orbitals than our DFT code's, gave the d states 1 to 9 points more of the valence edge, in one made the lowest empty state another band's, and moved the d states' centre up by up to 0.4 eV and the anion's p down by up to 0.6 in the five where those were compared, while another choice of orbitals often changes a share by 10 to 60% of itself."}, "notes": ["Our DFT code projects the states on free atoms' orbitals, made orthogonal by Löwdin's method, and our own script averages over energy, so counts and shares are approximate.", "A shell's centre is the mean energy of the middle 80% of its filled states, over all its element's atoms, and its marks are the means around their 10% and 90% points. Its count includes its share of the bonds, so a formally empty shell has one too.", "What a shell has below the lowest energy that is counted, as in the 2s bands of N, O and F, is left out, so its count can be short.", "Energies are from the valence-band top, and states are counted down to −12 eV. A shell may have gaps between its marks, so its centre is a mean and needn't be a level. Weight in a distant band can pull a mark far out, and the centre too.", "The U lowers the filled states of the shell that it acts on and raises the empty ones, so these figures depend on its size.", "The shares of the highest filled and the lowest empty state are means over any states that are degenerate with them. Those within 0.3 eV can differ, since a flatter band nearby can outweigh that state.", "The rest of the states lies in shells that aren't named, such as most elements' outer s, or in no orbital, as between the atoms. Most metals' empty p shells aren't projected on, so their neighbours' counts and shares take in part of that weight.", "The remaining notes are on the crystal's structure and ground state.", "r²SCAN+U can choose the wrong magnetic order, or give one to a crystal that really has none.", "Where Cu is beyond divalent, the gap and the moments can be false: r²SCAN with a U gave both to LaCuO₃, whose films are paramagnetic metals (Wang et al., arXiv:2504.07369, 2025)."], "caution": "The crystal's structure or ground state is in some doubt; see the notes after the results.", "values": {"filled_shells": {"Cu 3d": {"electrons_per_atom": 9.1, "centre_eV": -3.91, "lower_mark_eV": -6.2, "upper_mark_eV": -2.0}, "Pd 4d": {"electrons_per_atom": 8.3, "centre_eV": -1.95, "lower_mark_eV": -5.5, "upper_mark_eV": -0.6}, "F 2p": {"electrons_per_atom": 5.7, "centre_eV": -4.4, "lower_mark_eV": -6.2, "upper_mark_eV": -1.9}}, "shares_within_0.3_eV_of_the_valence_band_top_percent": {"Pd 4d": 53, "F 2p": 39, "Cu 3d": 6, "the rest": 3}, "shares_within_0.3_eV_of_the_conduction_band_bottom_percent": {"Cu 3d": 58, "Pd 4d": 22, "F 2p": 14, "the rest": 5}, "shares_of_the_highest_filled_state_percent": {"Pd 4d": 47, "F 2p": 43, "Cu 3d": 8, "the rest": 2}, "shares_of_the_lowest_empty_state_percent": {"Cu 3d": 56, "Pd 4d": 26, "F 2p": 8, "the rest": 10}}, "structure": {"cell": {"a": 4.854, "c": 9.958}, "sites": [["Cu", "2a", 0, 0, 0], ["Pd", "4e", 0, 0, 0.3354], ["F", "4f", 0.2804, 0.2804, 0], ["F", "8j", 0.3093, 0.3093, 0.3368]], "relaxed_in": "r²SCAN+U (U = 3 eV on Cu)", "starting_structure": "a calculated one from the Alexandria database"}, "ground_state": {"method": "r²SCAN+U", "program": "our DFT code", "energy_above_hull_meV_per_atom": 23, "magnetic_order": "antiferromagnetic"}, "notes_on_the_results": {"notes": ["The remaining notes are on the crystal's structure and ground state.", "The electrons with a U may settle in several states, and this is the lowest that a search found in this cell.", "The crystal has moments on Pd, which has no U, and in our tests on such compounds the gap in r²SCAN+U was typically a third of HSE06's."]}, "run_times": {"this_property": ["Our DFT code, r²SCAN+U single point with density of states (18 atoms, 75 k-points, 864-point k-mesh for the density of states, spin-polarised): 59 s on 16 vCPUs (AMD EPYC)."]}}